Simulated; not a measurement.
{"formula": "V6Mo2Mn", "space_group": "C2/m", "property": "altermagnetism and spin splitting", "method": {"name": "r²SCAN", "program": "dft", "known_error": "Its classing of a given order agreed with a second analysis for all 137 antiferromagnets in our tests, so it is as sure as the calculated order and structure."}, "notes": ["The remaining notes are on the crystal's structure and ground state.", "r²SCAN can give a metal moments that are too large, or that the real one lacks, and can choose the wrong order."], "structure": {"cell": {"a": 8.822, "b": 4.327, "c": 7.725, "beta": 124.45}, "sites": [["V", "4i", 0.0042, 0, 0.6705], ["V", "4i", 0.331, 0, 0.1077], ["V", "4i", 0.3361, 0, 0.4476], ["Mo", "4i", 0.3322, 0, 0.7747], ["Mn", "2a", 0, 0, 0]], "relaxed_in": "r²SCAN", "starting_structure": "a calculated one from the Alexandria database"}, "values": {"is_altermagnet": false, "largest_spin_moment_within_a_sphere_μB": 1.69}, "ground_state": {"method": "r²SCAN", "program": "dft", "energy_above_hull_meV_per_atom": 62, "magnetic_order": "antiferromagnetic"}, "notes_on_the_results": {"notes": ["In the calculated order, spins are opposed in all of the Mn–V2 pairs at 2.54 Å and in all of the V2–V2 pairs at 2.61 Å. An element's sites are numbered as they come in the structure. The real crystal's pattern can be another.", "It isn't an altermagnet, since a translation takes one spin's atoms to the other's, which makes the two spins' bands the same at every k-point. None of the orders that were searched is one."]}}